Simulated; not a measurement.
{"material": "amorphous SiO₂/largely crystalline HfO₂ with an oxide layer of 50% Ca and 50% V", "family": "dipole layers between amorphous silica and largely crystalline hafnia", "design": {"dopant": "V", "codopant": "Ca", "share": 50}, "added_cations_1e14_per_cm2": {"Ca": 3.63, "V": 3.63}, "method": "Learned potentials made this structure. NEP89 quenched the two films, and PET-MAD relaxed them, and then, with every mass set to 25 u, melted the middle of the stack at 5000 K, held it at 3200 K for 4.5 ps, cooled it to 1400 K in 9 ps and then to 100 K, and relaxed it. r²SCAN at 500 eV (PAW, Γ point, dipole correction) then relaxed it for up to 12 steps, towards 0.12 eV/Å. Atoms tagged 0 stayed where the potentials put them, and those tagged 2 moved as one body. The undoped stacks' and crystalline oxides' values were calculated beforehand in the DFT code, with the same PAW files. A threshold shift is the vacuum step of a blank, which is the same stack with a layer of HfO₂, less this stack's.", "check_against_measurements": "This method missed its check: for six elements, differences between mean shifts were 0.32 V off, where 0.25 was allowed and predicting no change gives 0.44. That supports a large change's direction, and not its size. The other quantities are unchecked. No measured shift was compared for Ca. No measured shift was compared for V.", "limits": "There is no silicon channel, gate metal or fixed charge, and the layer was put at the interface by hand. The potentials have no explicit long-range electrostatics. PET-MAD's energies favour large dipoles more than r²SCAN's do, so it probably exaggerates differences between layers. The slab's free faces can set its gap. The melt's height is fixed by an assumed volume for each oxide, which the added thickness mostly repeats.", "note": "This is one small glass. Its step scatters from glass to glass by 0.6 to 1.2 V, depending on the layer, so only the mean of many is a prediction. A state's shares are as the DFT code divides it among the atoms, and another division would give other shares.", "zero_of_the_shifts": "The blank only adds HfO₂ to HfO₂, which should shift nothing, yet its vacuum step lies 0.26 ± 0.05 V from that of the stack with no layer, for an unknown cause. So the zero of these shifts is unsure by about that much, and those from the blank were mostly more negative than the measured ones.", "threshold_shift_of_all_cells_V": {"mean": -0.454, "standard_error": 0.074, "cells": 126, "mean_from_the_stack_with_no_layer": -0.197}, "r2SCAN": {"vacuum_step_hafnia_less_silica_eV": -0.991, "slab_gap_eV": 1.539, "highest_filled_state_shares": {"O": 0.93, "Si": 0.03, "Hf": 0.02, "V": 0.0, "Ca": 0.02}, "lowest_empty_state_shares": {"O": 0.3, "Si": 0.01, "Hf": 0.0, "V": 0.68, "Ca": 0.0}, "threshold_shift_V": 0.025, "largest_force_left_eV_per_angstrom": 0.216, "dopants": {"Ca": {"effective_coordination_number": 5.01, "oxygen_bond_angstrom": 2.342, "share_of_its_oxygens_on_Si": 0.33, "share_of_its_oxygens_on_Hf": 0.61}, "V": {"effective_coordination_number": 3.65, "oxygen_bond_angstrom": 1.705, "share_of_its_oxygens_on_Si": 0.38, "share_of_its_oxygens_on_Hf": 0.44}}, "Si_O_Si_bridges": 43, "oxygens_on_one_Si": 10, "O_O_bonds": 0}, "HSE06_on_that_structure": {"vacuum_step_hafnia_less_silica_eV": -1.059, "slab_gap_eV": 2.672}, "structure_from_the_learned_potentials": {"cell_angstrom": [10.5, 10.5, 29.0], "elements": "O Si Si Si O O O Si O O O O O O O Si O O Si Si O O Si O O Si O O Si O Si O Si O Si O O O Si O O O O O Si Si O O O Si O O O O Si O O Si O O O O O Si O Si O Si Si Si O O O O Hf O O O Hf Hf O Hf O Hf Hf O O Hf O O O O Hf O O O O Hf Hf O O O Hf O O Hf O O O O Hf O Hf Hf O O Hf Hf Hf O O O O O O O O O Hf O O Hf Hf Hf Hf O O O O Hf O O O O O O O V O O V O V O Ca O Ca O O O O O Ca O Ca V", "tags": "0001010110010101001110110111000101111000000100001001010101111010110001011212121111122222121211121222222211212221121212112122121111212212112221111111111111111111111111", "positions_angstrom": [[7.743, 0.365, 5.449], [9.655, 6.299, 8.068], [7.18, 1.645, 6.324], [8.748, 6.416, 11.082], [1.966, 5.513, 5.651], [2.849, 4.084, 9.568], [10.245, 7.582, 7.283], [2.476, 9.436, 10.216], [2.247, 0.494, 10.638], [6.762, 8.245, 5.255], [7.498, 1.3, 7.902], [10.25, 0.601, 10.816], [8.402, 5.485, 7.418], [5.996, 9.523, 12.326], [0.429, 5.288, 7.99], [9.605, 1.023, 12.244], [3.124, 0.401, 6.676], [3.268, 7.054, 7.414], [1.239, 0.708, 14.638], [1.876, 4.168, 10.865], [7.17, 6.755, 10.995], [9.973, 4.476, 5.698], [5.672, 6.111, 10.972], [4.91, 7.0, 12.09], [5.882, 6.712, 7.242], [0.893, 7.054, 11.662], [9.258, 6.612, 9.568], [7.173, 10.182, 10.036], [1.796, 0.036, 7.546], [5.55, 1.588, 6.125], [4.544, 6.226, 8.0], [1.488, 8.346, 10.901], [3.195, 3.532, 8.092], [8.878, 4.99, 11.801], [8.939, 3.85, 12.95], [9.088, 2.517, 12.056], [9.96, 3.946, 14.159], [1.057, 1.199, 8.44], [6.973, 10.341, 8.451], [4.412, 6.795, 5.116], [4.245, 4.676, 7.618], [9.366, 8.758, 5.264], [4.045, 2.17, 8.201], [5.682, 4.544, 11.41], [7.913, 9.271, 5.844], [8.308, 4.665, 6.02], [7.144, 5.593, 5.217], [2.264, 9.379, 8.591], [2.523, 3.981, 12.273], [2.872, 6.86, 5.836], [5.365, 10.351, 8.093], [4.885, 6.365, 9.58], [7.734, 9.245, 7.493], [3.924, 9.088, 10.863], [6.051, 6.814, 5.63], [0.856, 2.916, 10.49], [7.751, 3.126, 5.994], [6.935, 0.116, 11.592], [2.425, 1.743, 14.737], [3.981, 8.683, 13.683], [9.725, 8.741, 15.429], [1.903, 3.441, 7.08], [9.806, 7.348, 11.913], [0.908, 4.65, 6.557], [1.138, 5.671, 10.874], [4.703, 8.59, 12.188], [0.64, 10.018, 6.575], [0.274, 8.526, 6.083], [4.538, 0.976, 7.243], [0.978, 1.373, 10.069], [1.712, 7.989, 5.446], [8.316, 0.061, 12.425], [8.676, 4.043, 20.027], [2.134, 5.833, 22.063], [9.69, 2.257, 19.75], [10.107, 2.337, 21.857], [8.466, 0.421, 16.479], [2.135, 9.333, 22.066], [4.498, 2.331, 19.738], [4.441, 5.805, 19.811], [5.922, 0.609, 20.03], [9.828, 5.796, 19.767], [0.622, 5.993, 18.264], [3.601, 9.332, 23.464], [6.265, 0.589, 22.362], [7.38, 2.34, 22.064], [4.852, 5.838, 21.879], [6.265, 7.587, 22.362], [0.716, 0.499, 20.206], [4.896, 0.586, 23.836], [5.893, 7.069, 15.811], [7.711, 4.089, 23.88], [9.812, 9.312, 19.769], [5.958, 4.155, 20.222], [3.418, 4.054, 19.909], [7.378, 9.338, 22.067], [8.663, 0.476, 19.608], [3.6, 2.331, 23.464], [8.857, 2.337, 23.444], [10.15, 7.587, 23.811], [7.709, 0.59, 23.879], [10.106, 5.836, 21.856], [3.6, 5.832, 23.461], [4.852, 9.337, 21.88], [0.775, 7.666, 20.186], [1.927, 0.616, 18.523], [2.452, 7.581, 23.88], [4.875, 2.936, 13.639], [2.453, 4.082, 23.879], [4.896, 7.583, 23.837], [1.021, 0.582, 22.344], [0.699, 4.129, 20.132], [1.987, 7.578, 18.516], [1.021, 4.082, 22.342], [3.376, 0.573, 19.971], [2.452, 0.582, 23.884], [7.211, 4.111, 18.568], [8.857, 5.836, 23.444], [1.848, 4.159, 18.313], [3.098, 5.891, 18.203], [10.151, 4.084, 23.812], [8.674, 7.599, 20.15], [10.148, 0.587, 23.812], [4.896, 4.086, 23.838], [3.434, 7.641, 19.971], [4.853, 2.339, 21.881], [5.962, 7.555, 20.239], [6.044, 9.174, 18.222], [4.619, 9.38, 19.726], [3.218, 9.368, 18.065], [2.135, 2.331, 22.066], [7.288, 7.533, 18.68], [1.02, 7.583, 22.342], [8.856, 9.336, 23.444], [6.945, 0.77, 17.969], [7.38, 5.837, 22.065], [3.117, 2.256, 18.058], [8.337, 5.84, 18.294], [7.711, 7.587, 23.878], [6.265, 4.088, 22.362], [10.106, 9.337, 21.857], [2.52, 7.763, 15.794], [8.346, 2.5, 18.05], [5.806, 2.538, 18.21], [5.769, 5.87, 18.227], [6.297, 1.624, 11.686], [0.618, 9.371, 18.123], [5.996, 3.178, 12.522], [0.616, 0.52, 16.153], [7.356, 3.688, 13.479], [9.699, 9.736, 16.654], [1.626, 6.963, 13.177], [2.364, 8.179, 14.222], [6.871, 4.412, 16.404], [4.378, 2.369, 15.982], [5.668, 0.599, 16.474], [9.893, 2.756, 16.236], [1.613, 9.686, 14.1], [0.039, 1.027, 13.576], [4.228, 4.74, 15.811], [0.553, 2.221, 18.321], [1.295, 3.958, 16.482], [1.883, 4.134, 14.324], [8.708, 8.836, 17.97], [4.839, 9.071, 16.202], [5.589, 5.524, 16.39]]}, "structure_after_r2SCAN": {"cell_angstrom": [10.5, 10.5, 29.0], "elements": "O Si Si Si O O O Si O O O O O O O Si O O Si Si O O Si O O Si O O Si O Si O Si O Si O O O Si O O O O O Si Si O O O Si O O O O Si O O Si O O O O O Si O Si O Si Si Si O O O O Hf O O O Hf Hf O Hf O Hf Hf O O Hf O O O O Hf O O O O Hf Hf O O O Hf O O Hf O O O O Hf O Hf Hf O O Hf Hf Hf O O O O O O O O O Hf O O Hf Hf Hf Hf O O O O Hf O O O O O O O V O O V O V O Ca O Ca O O O O O Ca O Ca V", "tags": "0001010110010101001110110111000101111000000100001001010101111010110001011212121111122222121211121222222211212221121212112122121111212212112221111111111111111111111111", "positions_angstrom": [[7.743, 0.365, 5.449], [9.655, 6.299, 8.068], [7.18, 1.645, 6.324], [8.568, 6.423, 10.941], [1.966, 5.513, 5.651], [2.781, 4.066, 9.544], [10.245, 7.582, 7.283], [2.334, 9.352, 10.216], [2.1, 0.388, 10.698], [6.762, 8.245, 5.255], [7.498, 1.3, 7.902], [10.091, 0.528, 10.647], [8.402, 5.485, 7.418], [5.819, 9.429, 12.323], [0.429, 5.288, 7.99], [9.392, 0.993, 12.032], [3.124, 0.401, 6.676], [3.268, 7.054, 7.414], [1.012, 0.784, 14.39], [1.82, 4.12, 10.842], [7.013, 6.82, 10.931], [9.973, 4.476, 5.698], [5.552, 6.099, 10.945], [4.801, 6.896, 12.145], [5.882, 6.712, 7.242], [0.693, 6.97, 11.563], [9.183, 6.773, 9.498], [7.085, 10.11, 10.033], [1.796, 0.036, 7.546], [5.55, 1.588, 6.125], [4.544, 6.226, 8.0], [1.28, 8.26, 10.8], [3.195, 3.532, 8.092], [8.628, 4.881, 11.342], [8.728, 3.81, 12.539], [8.792, 2.436, 11.708], [9.789, 4.037, 13.68], [1.057, 1.199, 8.44], [6.973, 10.341, 8.451], [4.412, 6.795, 5.116], [4.245, 4.676, 7.618], [9.366, 8.758, 5.264], [4.045, 2.17, 8.201], [5.598, 4.503, 11.215], [7.913, 9.271, 5.844], [8.308, 4.665, 6.02], [7.144, 5.593, 5.217], [2.264, 9.379, 8.591], [2.526, 4.026, 12.222], [2.872, 6.86, 5.836], [5.365, 10.351, 8.093], [4.766, 6.426, 9.579], [7.734, 9.245, 7.493], [3.745, 8.932, 10.875], [6.051, 6.814, 5.63], [0.822, 2.834, 10.548], [7.751, 3.126, 5.994], [6.752, 0.025, 11.574], [2.305, 1.657, 14.506], [3.675, 8.621, 13.623], [9.269, 9.046, 14.928], [1.903, 3.441, 7.08], [9.619, 7.209, 11.906], [0.908, 4.65, 6.557], [0.976, 5.573, 10.824], [4.53, 8.484, 12.203], [0.64, 10.018, 6.575], [0.274, 8.526, 6.083], [4.538, 0.976, 7.243], [0.9, 1.309, 10.061], [1.712, 7.989, 5.446], [8.157, 0.006, 12.369], [7.99, 4.301, 19.597], [1.406, 6.082, 21.595], [9.059, 2.53, 19.286], [9.379, 2.587, 21.388], [8.11, 0.778, 16.035], [1.407, 9.583, 21.598], [3.847, 2.563, 19.297], [3.765, 6.054, 19.36], [5.253, 0.888, 19.64], [9.132, 6.072, 19.29], [-0.031, 6.211, 17.808], [2.872, 9.581, 22.995], [5.537, 0.838, 21.893], [6.652, 2.59, 21.596], [4.124, 6.088, 21.411], [5.537, 7.836, 21.894], [0.027, 0.753, 19.728], [4.167, 0.835, 23.368], [5.671, 7.513, 15.816], [6.983, 4.338, 23.412], [9.125, 9.536, 19.304], [5.267, 4.394, 19.771], [2.738, 4.287, 19.476], [6.649, 9.588, 21.598], [8.007, 0.726, 19.106], [2.872, 2.581, 22.995], [8.129, 2.587, 22.976], [9.422, 7.837, 23.343], [6.981, 0.839, 23.411], [9.378, 6.086, 21.388], [2.871, 6.082, 22.993], [4.124, 9.587, 21.412], [0.059, 7.888, 19.718], [1.293, 0.862, 18.052], [1.724, 7.831, 23.412], [4.716, 3.075, 13.469], [1.724, 4.332, 23.411], [4.168, 7.833, 23.369], [0.293, 0.832, 21.876], [-0.01, 4.358, 19.681], [1.341, 7.809, 18.059], [0.292, 4.332, 21.874], [2.705, 0.817, 19.542], [1.724, 0.831, 23.416], [6.563, 4.354, 18.15], [8.129, 6.086, 22.976], [1.215, 4.391, 17.924], [2.445, 6.118, 17.772], [9.423, 4.333, 23.344], [7.96, 7.868, 19.597], [9.42, 0.836, 23.344], [4.168, 4.335, 23.37], [2.744, 7.903, 19.515], [4.125, 2.588, 21.412], [5.268, 7.764, 19.7], [5.443, 9.549, 17.836], [3.953, 9.649, 19.282], [2.617, 9.652, 17.611], [1.407, 2.58, 21.598], [6.573, 7.786, 18.08], [0.292, 7.833, 21.874], [8.128, 9.586, 22.976], [6.437, 1.057, 17.542], [6.651, 6.087, 21.597], [2.521, 2.486, 17.628], [7.659, 6.074, 17.815], [6.982, 7.836, 23.41], [5.537, 4.337, 21.894], [9.378, 9.586, 21.388], [1.947, 7.908, 15.669], [7.752, 2.795, 17.588], [5.206, 2.75, 17.779], [5.078, 5.997, 17.76], [6.055, 1.502, 11.643], [-0.02, 9.562, 17.7], [5.827, 3.135, 12.343], [0.294, 0.668, 15.858], [7.217, 3.659, 13.248], [9.178, 9.952, 16.224], [1.396, 6.885, 13.089], [1.996, 8.219, 14.08], [6.212, 4.616, 15.923], [3.982, 2.671, 15.673], [5.324, 0.899, 15.942], [9.42, 2.896, 15.762], [1.302, 9.726, 13.811], [-0.141, 1.184, 13.316], [3.69, 5.321, 15.246], [-0.066, 2.486, 17.867], [0.812, 4.128, 16.061], [1.538, 4.601, 14.071], [8.059, 9.084, 17.405], [4.368, 9.478, 15.83], [5.102, 5.875, 15.938]]}, "run_times": ["melt and quench of 2 cells with the learned potential PET-MAD, 64 runs (166 atoms): 2,355 to 5,177 s each on 4 vCPUs (AMD EPYC, Intel Xeon).", "r²SCAN relaxation, 128 runs (166 atoms): 123 to 894 s each on 16 vCPUs (AMD EPYC, Intel Xeon).", "HSE06 single point, 4 runs (166 atoms): 862 to 1,132 s each on 16 vCPUs (Intel Xeon)."]}